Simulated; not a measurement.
{"formula": "LaNi2Al", "space_group": "P6_3/mmc", "property": "optical response and colour of a metal", "method": {"name": "r²SCAN", "program": "dft", "known_error": "In our tests on 21 metals, its reflectance near 633 nm missed the measured one by 4 percentage points in the median, but by 19 to 28 in copper, TiN and AuAl₂, and in an earlier test by 38 in VN."}, "notes": ["The spectrum is that of independent particles, without local fields or spin–orbit coupling. The free electrons' damping isn't calculated, but taken as 0.1 eV. The transitions between bands are smeared by 0.1 eV, and their lifetimes, which would smooth peaks and dips, are left out.", "A reflectance is a flat surface's at normal incidence, and the colour is that of its mirror reflection in daylight. They and ε are means over polarisations. The film is free-standing and has that mean ε, and the sunlight is AM1.5G. The sphere is far smaller than the wavelength, and a value for a range is a mean over photon energy.", "r²SCAN misplaces the f levels of La, so the transitions from or to them are unreliable.", "The lowest plasmon is taken as the first energy at which ε₁ rises through zero with an ε₂ under 2, or under 5 if that zero is sharp. The strongest peak of energy loss can lie far higher. Over 8 eV ε₁ often grazes zero, so the plasmon can be many eV wide, and another zero could have counted. Its energy hasn't been tested against measurement."], "structure": {"cell": {"a": 4.201, "c": 9.67}, "sites": [["La", "2c", "1/3", "2/3", 0.25], ["Ni", "4f", "1/3", "2/3", 0.5413], ["Al", "2a", 0, 0, 0]], "relaxed_in": "r²SCAN", "starting_structure": "a calculated one from the Open Quantum Materials Database"}, "values": {"unscreened_plasma_energy_of_free_electrons_eV": 4.46, "least_unscreened_plasma_energy_over_polarisations_eV": 3.57, "polarisation_of_plasmon_and_onset": "across c", "lowest_plasmon_eV": 12.42, "interband_onset_eV": null, "reflectance_percent": {"450 nm": 51, "550 nm": 55, "633 nm": 56, "650 nm": 56}, "permittivity_at_633_nm": {"ε1": -2.7, "ε2": 17}, "interband_ε2": {"0.5 eV": 47, "0.75 eV": 28, "1 eV": 27, "1.25 eV": 22, "1.5 eV": 20, "2 eV": 17, "3 eV": 11, "5 eV": 6.4}, "plasmonic_quality_−ε1/ε2_at_633_nm": 0.16, "colour_CIELAB": {"L*": 79, "a*": 1, "b*": 4, "C*": 4}, "sunlight_absorbed_by_an_opaque_piece_percent": 40, "daylight_through_a_10_nm_film_percent": 29, "width_of_hyperbolic_range_eV": 0.0, "absorption_of_a_small_sphere_in_water_um2_per_um3": {"400 to 700 nm": 19, "700 to 1350 nm": 6.0}, "mean_interband_ε2_from_800_to_2500_nm": 27}, "ground_state": {"method": "r²SCAN", "program": "dft", "energy_above_hull_meV_per_atom": 6, "magnetic_order": "none"}, "notes_on_the_results": {"notes": ["The free electrons' plasma energy is 4.46 eV (4.8 across c and 3.6 along c). The plasmon is given for light polarised across c, where the crystal conducts best. That polarisation's ε₁ first rises through zero at 6.88 eV, but with an ε₂ of 3.0 that is too damped to count as a plasmon. With such a loss a zero counts only if its width is under a fifth of its energy, and this one's width is 2.39 eV. The lowest zero that is sharp, or has little loss, is the plasmon at 12.42 eV.", "For light polarised across c, the ε₂ of the transitions between bands is already over 1 at 0.3 eV, the lowest energy that is looked at, so no onset is given. A clear window, in which it stays under 1 just above the plasmon, is looked for only where the plasmon lies under 5 eV.", "At 633 nm, by axis, ε is −5.6 + 17i across c and 3.0 + 19i along c. Depending on the polarisation, it reflects 58% across c and 50% along c, a contrast of 8 points.", "The absorption of a small sphere of it in water has no strong, clear peak between 0.5 and 5 eV, but rises to 78 μm² per μm³ by 5 eV. The sphere's plasmon needs ε₁ near −3.5 and a small ε₂.", "From 0.79 eV to 2.57 eV, ε₁ is negative for one polarisation and positive for another, and that is the widest of several such stretches. But to count as hyperbolic it has to be larger in size than ε₂ in both, and no such range is 0.05 eV wide. Within that stretch it comes nearest at 1.27 eV, where ε is −15 + 23i across c and 8.9 + 23i along c.", "The remaining notes are on the crystal's structure and ground state.", "The crystal lies 6 meV per atom above another structure of this formula, one from Alexandria in space group R-3m."]}, "run_times": {"this_property": ["r²SCAN single point with independent-particle optics (8 atoms, 500 k-points, 140 bands, k·p interpolation between the k-points): 81 s on 4 vCPUs (AMD EPYC)."]}}